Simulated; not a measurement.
{"material": "amorphous SiO₂/largely crystalline HfO₂ with an oxide layer of 50% Ca and 50% Pb", "family": "dipole layers between amorphous silica and largely crystalline hafnia", "design": {"dopant": "Ca", "codopant": "Pb", "share": 50}, "added_cations_1e14_per_cm2": {"Ca": 3.63, "Pb": 3.63}, "method": "Learned potentials made this structure. NEP89 quenched the two films, and PET-MAD relaxed them, and then, with every mass set to 25 u, melted the middle of the stack at 5000 K, held it at 3200 K for 4.5 ps, cooled it to 1400 K in 9 ps and then to 100 K, and relaxed it. r²SCAN at 500 eV (PAW, Γ point, dipole correction) then relaxed it for up to 12 steps, towards 0.12 eV/Å. Atoms tagged 0 stayed where the potentials put them, and those tagged 2 moved as one body. The undoped stacks' and crystalline oxides' values were calculated beforehand in the DFT code, with the same PAW files. A threshold shift is the vacuum step of a blank, which is the same stack with a layer of HfO₂, less this stack's.", "check_against_measurements": "This method missed its check: for six elements, differences between mean shifts were 0.32 V off, where 0.25 was allowed and predicting no change gives 0.44. That supports a large change's direction, and not its size. The other quantities are unchecked. No measured shift was compared for Ca. No measured shift was compared for Pb.", "limits": "There is no silicon channel, gate metal or fixed charge, and the layer was put at the interface by hand. The potentials have no explicit long-range electrostatics. PET-MAD's energies favour large dipoles more than r²SCAN's do, so it probably exaggerates differences between layers. The slab's free faces can set its gap. The melt's height is fixed by an assumed volume for each oxide, which the added thickness mostly repeats.", "note": "This is one small glass. Its step scatters from glass to glass by 0.6 to 1.2 V, depending on the layer, so only the mean of many is a prediction. A state's shares are as the DFT code divides it among the atoms, and another division would give other shares.", "zero_of_the_shifts": "The blank only adds HfO₂ to HfO₂, which should shift nothing, yet its vacuum step lies 0.26 ± 0.05 V from that of the stack with no layer, for an unknown cause. So the zero of these shifts is unsure by about that much, and those from the blank were mostly more negative than the measured ones.", "threshold_shift_of_all_cells_V": {"mean": -0.841, "standard_error": 0.073, "cells": 128, "mean_from_the_stack_with_no_layer": -0.576}, "r2SCAN": {"vacuum_step_hafnia_less_silica_eV": 0.741, "slab_gap_eV": 3.199, "highest_filled_state_shares": {"O": 0.76, "Si": 0.01, "Hf": 0.03, "Pb": 0.19, "Ca": 0.01}, "lowest_empty_state_shares": {"O": 0.39, "Si": 0.03, "Hf": 0.02, "Pb": 0.53, "Ca": 0.03}, "threshold_shift_V": -2.159, "largest_force_left_eV_per_angstrom": 0.057, "dopants": {"Ca": {"effective_coordination_number": 4.7, "oxygen_bond_angstrom": 2.352, "share_of_its_oxygens_on_Si": 0.56, "share_of_its_oxygens_on_Hf": 0.5}, "Pb": {"effective_coordination_number": 3.26, "oxygen_bond_angstrom": 2.304, "share_of_its_oxygens_on_Si": 0.62, "share_of_its_oxygens_on_Hf": 0.54}}, "Si_O_Si_bridges": 43, "oxygens_on_one_Si": 10, "O_O_bonds": 0}, "structure_from_the_learned_potentials": {"cell_angstrom": [10.5, 10.5, 29.0], "elements": "O O O O O O Si O O O O O Si Si O O Si O O Si O O Si Si O O O Si O Si Si O O O O O Si O O O Si O O Si Si Si O Si Si Si Si Si O O Si Si O O O O O Si O O Si O O O O O O O Hf O Hf Hf O Hf Hf Hf O Hf O O O O O O O Hf Hf O Hf Hf O O O O Hf O O O Hf O O O O Hf O O O O O Hf O O O Hf Hf Hf O Hf O O O Hf Hf O O O O O O O O O O Hf Hf O O O Hf O O O O Pb Pb Pb O O Pb Ca Ca O Ca O Ca O", "tags": "1101110100001111010000111111010101100110101000101111100111111001100000012111212122221221212121112122112121121112211121111222212211221222212111221111111111111111", "positions_angstrom": [[8.922, 4.427, 10.578], [9.964, 1.355, 14.015], [5.738, 10.232, 6.341], [8.248, 6.087, 13.226], [4.179, 3.904, 12.526], [4.582, 1.389, 10.611], [6.43, 6.566, 7.57], [1.972, 5.584, 16.171], [1.25, 0.537, 7.455], [0.655, 1.933, 5.334], [3.642, 8.702, 6.78], [6.142, 5.999, 9.091], [5.704, 3.41, 12.746], [5.144, 6.874, 10.097], [10.071, 1.341, 9.171], [6.534, 10.408, 11.679], [0.728, 7.141, 7.971], [2.283, 1.984, 9.429], [9.621, 7.134, 5.424], [8.644, 1.46, 8.309], [10.139, 5.967, 7.728], [3.02, 0.403, 5.662], [3.422, 5.155, 15.48], [9.045, 7.405, 12.701], [6.356, 8.663, 13.597], [8.721, 2.131, 11.866], [2.125, 5.626, 11.607], [3.568, 5.411, 12.417], [0.461, 9.756, 5.229], [6.62, 8.788, 12.05], [0.999, 1.764, 8.491], [4.623, 6.04, 11.365], [2.16, 6.698, 7.318], [1.019, 7.196, 9.6], [6.555, 3.551, 11.394], [4.944, 6.432, 6.855], [1.363, 0.512, 5.838], [7.751, 2.353, 9.335], [8.173, 8.308, 11.635], [7.773, 0.113, 8.083], [3.444, 0.828, 9.613], [8.379, 9.39, 5.912], [1.184, 10.315, 12.424], [7.14, 9.61, 6.969], [4.124, 10.233, 6.719], [3.674, 7.267, 7.49], [5.511, 1.819, 13.097], [10.28, 2.947, 6.319], [1.354, 7.042, 11.195], [8.0, 4.909, 14.311], [2.494, 9.722, 11.814], [7.994, 3.158, 10.743], [6.528, 4.135, 14.017], [0.056, 8.493, 7.375], [9.87, 8.713, 5.922], [5.14, 0.682, 11.972], [2.402, 8.09, 11.802], [0.622, 3.206, 12.393], [3.385, 5.876, 13.949], [3.925, 10.223, 12.504], [10.415, 6.932, 11.926], [9.252, 5.818, 6.372], [8.962, 2.128, 6.857], [5.773, 8.162, 10.81], [9.803, 2.623, 13.051], [9.746, 4.379, 5.728], [3.961, 7.389, 9.086], [6.796, 8.162, 7.633], [7.65, 5.815, 6.777], [4.055, 0.388, 8.213], [0.745, 3.134, 7.634], [2.685, 10.062, 10.225], [5.046, 6.751, 22.241], [10.172, 1.86, 18.239], [4.992, 0.545, 18.311], [8.456, 5.715, 18.314], [5.046, 2.867, 23.714], [6.771, 8.415, 19.579], [3.296, 4.163, 23.344], [1.59, 0.59, 18.435], [1.546, 2.868, 23.716], [6.797, 9.414, 23.342], [10.296, 0.385, 21.956], [6.796, 2.914, 21.76], [6.756, 9.793, 17.934], [5.048, 8.12, 23.712], [5.046, 0.06, 23.766], [8.641, 0.575, 16.288], [3.294, 2.913, 21.759], [1.625, 5.702, 18.38], [3.296, 9.414, 23.342], [8.533, 9.5, 19.789], [6.794, 4.164, 23.344], [10.256, 3.222, 19.673], [3.313, 4.564, 18.194], [10.27, 4.534, 17.909], [3.296, 0.386, 21.952], [6.778, 1.876, 18.102], [8.544, 6.75, 22.242], [10.3, 8.164, 21.756], [1.525, 9.532, 19.88], [8.482, 1.775, 20.118], [10.296, 9.411, 23.343], [1.539, 1.79, 20.101], [3.297, 5.636, 21.955], [8.519, 4.33, 19.807], [5.078, 4.33, 19.891], [1.546, 6.75, 22.24], [10.348, 9.846, 18.057], [1.499, 4.3, 19.86], [1.346, 1.156, 16.399], [8.546, 8.119, 23.713], [8.546, 0.06, 23.771], [6.77, 3.161, 19.664], [6.74, 4.508, 18.004], [5.094, 0.902, 16.218], [10.297, 2.911, 21.762], [8.49, 0.511, 18.378], [10.307, 8.392, 19.57], [3.323, 3.191, 19.683], [10.267, 7.066, 17.866], [5.047, 1.5, 22.241], [3.297, 8.163, 21.757], [1.546, 5.309, 23.767], [5.046, 5.31, 23.769], [5.012, 5.808, 18.379], [1.546, 1.5, 22.244], [8.547, 2.869, 23.717], [9.124, 3.739, 14.072], [5.074, 7.043, 20.084], [8.542, 5.31, 23.77], [6.795, 5.636, 21.954], [1.436, 6.987, 20.028], [6.8, 8.164, 21.756], [1.546, 8.118, 23.711], [6.798, 0.388, 21.954], [1.547, 0.059, 23.769], [3.287, 8.473, 19.618], [10.295, 4.164, 23.346], [3.271, 7.07, 18.203], [5.053, 9.55, 19.791], [8.614, 6.963, 19.991], [8.548, 1.501, 22.245], [10.294, 5.636, 21.956], [4.766, 5.601, 16.282], [5.068, 1.772, 20.083], [3.243, 9.874, 18.051], [10.488, 6.644, 15.584], [0.012, 9.993, 15.662], [3.161, 1.358, 15.001], [6.806, 7.035, 18.095], [3.621, 3.543, 15.339], [0.578, 4.114, 10.422], [10.054, 2.64, 16.165], [9.526, 10.32, 12.358], [9.427, 8.457, 13.833], [5.721, 3.259, 16.299], [3.332, 1.872, 18.189], [6.703, 9.894, 15.562], [8.3, 5.362, 15.829]]}, "structure_after_r2SCAN": {"cell_angstrom": [10.5, 10.5, 29.0], "elements": "O O O O O O Si O O O O O Si Si O O Si O O Si O O Si Si O O O Si O Si Si O O O O O Si O O O Si O O Si Si Si O Si Si Si Si Si O O Si Si O O O O O Si O O Si O O O O O O O Hf O Hf Hf O Hf Hf Hf O Hf O O O O O O O Hf Hf O Hf Hf O O O O Hf O O O Hf O O O O Hf O O O O O Hf O O O Hf Hf Hf O Hf O O O Hf Hf O O O O O O O O O O Hf Hf O O O Hf O O O O Pb Pb Pb O O Pb Ca Ca O Ca O Ca O", "tags": "1101110100001111010000111111010101100110101000101111100111111001100000012111212122221221212121112122112121121112211121111222212211221222212111221111111111111111", "positions_angstrom": [[8.712, 4.541, 10.418], [9.764, 1.407, 13.903], [5.738, 10.232, 6.341], [8.155, 6.096, 13.101], [3.993, 3.871, 12.295], [4.557, 1.354, 10.603], [6.43, 6.566, 7.57], [1.6, 5.461, 15.967], [1.25, 0.537, 7.455], [0.655, 1.933, 5.334], [3.642, 8.702, 6.78], [6.142, 5.999, 9.091], [5.52, 3.437, 12.602], [5.146, 6.888, 10.091], [10.062, 1.338, 9.166], [6.519, 10.428, 11.695], [0.728, 7.141, 7.971], [2.265, 1.944, 9.448], [9.621, 7.134, 5.424], [8.644, 1.46, 8.309], [10.139, 5.967, 7.728], [3.02, 0.403, 5.662], [3.061, 5.046, 15.31], [9.021, 7.333, 12.476], [6.375, 8.576, 13.497], [8.624, 2.255, 11.746], [2.139, 5.675, 11.341], [3.465, 5.405, 12.289], [0.461, 9.756, 5.229], [6.628, 8.789, 11.962], [0.999, 1.764, 8.491], [4.633, 6.111, 11.404], [2.16, 6.698, 7.318], [1.015, 7.348, 9.549], [6.39, 3.547, 11.257], [4.944, 6.432, 6.855], [1.363, 0.512, 5.838], [7.7, 2.37, 9.253], [8.139, 8.289, 11.464], [7.773, 0.113, 8.083], [3.426, 0.789, 9.612], [8.379, 9.39, 5.912], [1.213, 10.593, 12.277], [7.14, 9.61, 6.969], [4.124, 10.233, 6.719], [3.674, 7.267, 7.49], [5.411, 1.86, 13.055], [10.28, 2.947, 6.319], [1.284, 7.058, 11.121], [7.685, 5.005, 14.224], [2.444, 9.764, 11.789], [7.851, 3.237, 10.632], [6.215, 4.298, 13.834], [0.056, 8.493, 7.375], [9.87, 8.713, 5.922], [5.103, 0.668, 11.975], [2.144, 8.159, 11.899], [0.315, 3.552, 12.579], [3.122, 5.812, 13.798], [3.907, 10.17, 12.49], [10.307, 6.676, 11.673], [9.252, 5.818, 6.372], [8.962, 2.128, 6.857], [5.745, 8.231, 10.715], [9.533, 2.74, 13.064], [9.746, 4.379, 5.728], [3.961, 7.389, 9.086], [6.796, 8.162, 7.633], [7.65, 5.815, 6.777], [4.055, 0.388, 8.213], [0.745, 3.134, 7.634], [2.723, 9.974, 10.19], [4.581, 6.646, 22.06], [9.74, 1.728, 18.098], [4.529, 0.425, 18.167], [8.009, 5.618, 18.089], [4.58, 2.762, 23.534], [6.318, 8.3, 19.419], [2.83, 4.058, 23.164], [1.152, 0.458, 18.312], [1.081, 2.763, 23.536], [6.332, 9.309, 23.161], [9.831, 0.279, 21.775], [6.33, 2.808, 21.579], [6.313, 9.681, 17.784], [4.583, 8.014, 23.532], [4.58, -0.046, 23.586], [8.182, 0.502, 16.129], [2.829, 2.807, 21.579], [1.191, 5.585, 18.214], [2.831, 9.309, 23.161], [8.072, 9.406, 19.644], [6.328, 4.058, 23.164], [9.81, 3.129, 19.503], [2.869, 4.436, 18.007], [9.849, 4.402, 17.693], [2.831, 0.28, 21.772], [6.317, 1.76, 17.93], [8.079, 6.644, 22.062], [9.834, 8.059, 21.575], [1.07, 9.419, 19.723], [8.017, 1.682, 19.935], [9.831, 9.306, 23.163], [1.093, 1.695, 19.932], [2.832, 5.531, 21.774], [8.078, 4.235, 19.592], [4.639, 4.225, 19.703], [1.08, 6.644, 22.059], [9.872, 9.725, 17.92], [1.048, 4.2, 19.685], [0.917, 0.969, 16.26], [8.081, 8.013, 23.532], [8.08, -0.045, 23.591], [6.328, 3.066, 19.484], [6.311, 4.386, 17.792], [4.649, 0.768, 16.054], [9.832, 2.806, 21.582], [8.025, 0.413, 18.253], [9.848, 8.265, 19.417], [2.876, 3.077, 19.507], [9.868, 6.952, 17.698], [4.582, 1.395, 22.061], [2.832, 8.058, 21.577], [1.08, 5.204, 23.587], [4.58, 5.204, 23.588], [4.573, 5.694, 18.208], [1.08, 1.394, 22.063], [8.082, 2.764, 23.536], [8.685, 3.703, 14.109], [4.606, 6.941, 19.903], [8.077, 5.204, 23.59], [6.329, 5.53, 21.774], [0.996, 6.877, 19.852], [6.334, 8.059, 21.576], [1.08, 8.013, 23.53], [6.333, 0.282, 21.773], [1.082, -0.046, 23.589], [2.839, 8.344, 19.449], [9.83, 4.058, 23.165], [2.823, 6.949, 18.018], [4.602, 9.444, 19.63], [8.165, 6.866, 19.789], [8.083, 1.396, 22.064], [9.828, 5.531, 21.776], [4.382, 5.5, 16.123], [4.608, 1.67, 19.899], [2.795, 9.744, 17.893], [10.205, 6.598, 15.42], [-0.481, 9.851, 15.635], [2.723, 1.243, 14.864], [6.348, 6.922, 17.933], [3.252, 3.444, 15.116], [0.365, 4.139, 10.51], [9.72, 2.542, 16.072], [9.552, 10.386, 12.251], [9.633, 8.405, 13.469], [5.314, 3.106, 16.136], [2.87, 1.749, 18.01], [6.274, 9.778, 15.487], [7.89, 5.538, 15.717]]}, "run_times": ["melt and quench of 2 cells with the learned potential PET-MAD, 64 runs (160 atoms): 2,418 to 5,605 s each on 4 vCPUs (AMD EPYC, Intel Xeon).", "r²SCAN relaxation, 128 runs (160 atoms): 101 to 1,026 s each on 16 vCPUs (AMD EPYC, Intel Xeon).", "HSE06 single point, 4 runs (160 atoms): 413 to 654 s each on 16 vCPUs (AMD EPYC)."]}